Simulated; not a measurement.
{"material": "amorphous SiO₂/largely crystalline HfO₂ with an oxide layer of 50% Nb and 50% Sc, at 10.9×10¹⁴ cations/cm²", "family": "thinner and thicker dipole layers between amorphous silica and largely crystalline hafnia", "design": {"dopant": "Nb", "codopant": "Sc", "share": 50, "cations": 12}, "added_cations_1e14_per_cm2": {"Nb": 5.44, "Sc": 5.44}, "method": "Learned potentials made this structure. NEP89 quenched the two films, and PET-MAD relaxed them, and then, with every mass set to 25 u, melted the middle of the stack at 5000 K, held it at 3200 K for 4.5 ps, cooled it to 1400 K in 9 ps and then to 100 K, and relaxed it. r²SCAN at 500 eV (PAW, Γ point, dipole correction) then relaxed it for up to 12 steps, towards 0.12 eV/Å. Atoms tagged 0 stayed where the potentials put them, and those tagged 2 moved as one body. The undoped stacks' and crystalline oxides' values were calculated beforehand in the DFT code, with the same PAW files. A threshold shift is the vacuum step of a blank, which is the same stack with a layer of HfO₂, less this stack's. The blank's layer has as many cations as this one. What HSE06 adds to the blank is taken from a blank with eight. No cell was tested for whether bonds still join the silica to the hafnia.", "check_against_measurements": "At this dose the method failed its check. With La, Al and Y, mean shifts from the blank were 0.37 V off, where predicting no shift gives 0.29, though the three came out in the measured order. From the stack with no layer, which wasn't the check's zero, they were 0.20 V off. The measured values were interpolated or scaled from other doses, and the other elements and quantities are unchecked at this one. No measured shift was compared for Nb. Measured with Sc alone, in other stacks: −0.05 V for a whole film of its oxide, with fixed charge taken out (Adachi et al., ECS Transactions 11(4), 157, 2007).", "limits": "There is no silicon channel, gate metal or fixed charge, and the layer was put at the interface by hand. The potentials have no explicit long-range electrostatics. PET-MAD's energies favour large dipoles more than r²SCAN's do, so it probably exaggerates differences between layers. The slab's free faces can set its gap. The melt's height is fixed by an assumed volume for each oxide, which the added thickness mostly repeats.", "note": "This is one small glass. Its step scatters from glass to glass by 0.6 to 1.2 V, depending on the layer, so only the mean of many is a prediction. A state's shares are as the DFT code divides it among the atoms, and another division would give other shares.", "zero_of_the_shifts": "The blank only adds HfO₂ to HfO₂, which should shift nothing, yet its vacuum step lies 0.41 ± 0.05 V from that of the stack with no layer, for an unknown cause. So the zero of these shifts is unsure by about that much, and those from the blank were mostly more negative than the measured ones. This layer's mean shift is negative from the blank and positive from the stack with no layer, so the calculation doesn't show which way it moves a threshold.", "threshold_shift_of_all_cells_V": {"mean": -0.199, "standard_error": 0.065, "cells": 128, "mean_from_the_stack_with_no_layer": 0.211}, "r2SCAN": {"vacuum_step_hafnia_less_silica_eV": -2.159, "slab_gap_eV": 2.647, "highest_filled_state_shares": {"Si": 0.03, "O": 0.95, "Hf": 0.0, "Nb": 0.0, "Sc": 0.02}, "lowest_empty_state_shares": {"Si": 0.0, "O": 0.29, "Hf": 0.05, "Nb": 0.65, "Sc": 0.01}, "threshold_shift_V": 0.188, "largest_force_left_eV_per_angstrom": 0.097, "dopants": {"Nb": {"effective_coordination_number": 4.57, "oxygen_bond_angstrom": 1.917, "share_of_its_oxygens_on_Si": 0.18, "share_of_its_oxygens_on_Hf": 0.54}, "Sc": {"effective_coordination_number": 4.76, "oxygen_bond_angstrom": 2.064, "share_of_its_oxygens_on_Si": 0.22, "share_of_its_oxygens_on_Hf": 0.56}}, "Si_O_Si_bridges": 42, "oxygens_on_one_Si": 12, "O_O_bonds": 0}, "structure_from_the_learned_potentials": {"cell_angstrom": [10.5, 10.5, 30.0], "elements": "Si O Si O O Si Si O Si O O O O Si O Si O O O O Si O Si O O Si Si Si O O O O Si O O Si O O O Si O O O Si O Si O O O O O O O Si Si O O O O O O O Si Si Si O Si O O Si O O O Hf O O O Hf Hf O Hf O O O O O O O O O O Hf O O O Hf O O O Hf O O O O O Hf O O O Hf O Hf O Hf Hf O Hf O O O O O Hf Hf O Hf Hf O O O Hf O Hf Hf O O Hf O O O Hf O Hf Hf O Nb O O Sc O O Nb Nb O Sc O Nb O Nb O O O O O Nb O O O O O Sc Sc O O O Sc O Sc O O", "tags": "000011000110111111111010000111101010110101001101010011001110000000001100122111212212122122211111112122112221221221221211122211112212211221222111111111111111111111111111111111111111", "positions_angstrom": [[4.75, 7.036, 8.374], [2.42, 5.132, 5.628], [0.911, 1.338, 5.892], [9.968, 1.146, 5.124], [9.156, 8.864, 11.227], [7.345, 5.703, 9.001], [4.015, 5.354, 6.005], [6.361, 6.863, 8.584], [9.177, 10.267, 5.556], [9.981, 7.706, 9.169], [6.39, 0.325, 11.973], [8.077, 5.046, 7.726], [1.418, 6.278, 14.8], [6.057, 1.252, 10.69], [6.517, 4.521, 9.714], [1.892, 0.382, 12.68], [2.88, 4.47, 10.16], [3.159, 9.974, 12.348], [4.816, 0.913, 9.608], [1.896, 8.727, 9.508], [1.644, 4.71, 9.158], [4.184, 5.686, 7.614], [1.594, 3.299, 13.376], [8.884, 2.545, 7.838], [4.571, 6.675, 5.217], [6.017, 2.934, 5.98], [1.333, 4.062, 6.221], [7.607, 0.84, 12.945], [1.258, 0.136, 14.2], [5.85, 5.106, 12.132], [2.159, 1.994, 12.587], [9.097, 10.41, 7.196], [10.01, 4.668, 11.398], [2.568, 8.235, 5.236], [2.755, 4.471, 13.466], [8.727, 3.839, 6.865], [0.786, 10.367, 11.613], [7.129, 1.168, 9.44], [7.56, 3.459, 5.776], [9.353, 7.374, 10.602], [10.188, 4.301, 6.228], [7.566, 2.424, 13.421], [1.618, 2.688, 5.386], [0.97, 7.788, 8.589], [1.555, 6.266, 8.697], [9.779, 10.376, 11.044], [4.386, 8.223, 7.313], [0.313, 3.941, 12.616], [6.209, 0.022, 7.232], [9.811, 0.573, 9.586], [0.701, 8.116, 7.054], [10.209, 9.089, 5.036], [0.233, 4.315, 9.965], [2.709, 6.096, 13.803], [6.171, 10.5, 5.602], [0.667, 1.459, 7.492], [8.089, 6.472, 10.21], [6.041, 2.709, 11.335], [4.211, 7.177, 9.912], [5.818, 1.536, 5.141], [7.659, 10.104, 5.026], [1.819, 3.884, 7.743], [4.148, 8.184, 5.69], [5.887, 1.155, 8.342], [1.2, 8.951, 5.75], [4.926, 4.071, 5.588], [9.696, 1.158, 8.082], [5.078, 9.391, 5.101], [8.452, 4.151, 11.478], [6.813, 4.143, 11.285], [1.77, 10.483, 5.762], [5.759, 2.565, 7.551], [1.327, 0.566, 17.223], [4.166, 2.517, 24.549], [0.165, 9.521, 22.961], [6.515, 7.752, 21.314], [1.166, 9.498, 19.326], [5.016, 9.492, 20.92], [6.832, 7.767, 23.446], [3.585, 5.996, 19.368], [4.168, 6.016, 24.548], [3.022, 0.768, 24.971], [1.057, 6.137, 19.363], [5.464, 7.766, 24.919], [8.788, 6.047, 19.43], [0.168, 6.019, 22.961], [5.416, 9.52, 22.963], [6.311, 9.442, 19.4], [0.213, 4.267, 24.916], [7.942, 2.517, 23.158], [7.944, 6.018, 23.156], [2.382, 4.286, 19.506], [9.25, 7.864, 21.035], [4.057, 0.73, 17.605], [1.205, 2.456, 19.302], [4.998, 5.996, 20.932], [6.568, 0.807, 21.151], [1.235, 0.752, 21.295], [8.272, 4.268, 24.969], [10.275, 6.024, 20.875], [5.413, 2.519, 22.962], [3.024, 7.768, 24.97], [4.445, 4.337, 17.334], [3.946, 7.758, 21.167], [0.162, 2.516, 22.958], [9.417, 2.516, 24.546], [3.021, 4.268, 24.974], [3.674, 9.37, 19.252], [5.463, 4.266, 24.918], [9.42, 9.517, 24.549], [6.298, 2.493, 19.207], [9.417, 6.016, 24.546], [0.216, 0.769, 24.918], [7.747, 4.276, 19.538], [1.58, 4.268, 23.445], [2.694, 9.518, 23.159], [7.749, 9.533, 15.998], [5.416, 6.017, 22.961], [6.515, 4.255, 21.226], [9.02, 9.572, 19.12], [1.268, 4.272, 21.241], [8.274, 0.77, 24.973], [4.168, 9.518, 24.548], [6.83, 0.768, 23.448], [3.674, 2.656, 19.186], [10.388, 9.585, 20.898], [7.739, 7.802, 19.592], [6.25, 6.094, 19.345], [2.691, 2.518, 23.16], [2.695, 6.017, 23.159], [2.625, 0.818, 19.143], [5.464, 0.769, 24.92], [1.58, 0.767, 23.444], [2.48, 7.713, 19.666], [3.937, 4.235, 21.092], [7.942, 9.518, 23.165], [1.582, 7.768, 23.445], [3.961, 0.782, 20.853], [8.273, 7.765, 24.972], [0.215, 7.769, 24.917], [6.83, 4.268, 23.445], [9.275, 4.177, 20.952], [5.036, 2.541, 20.854], [10.4, 2.434, 20.811], [10.061, 6.928, 16.898], [0.491, 1.064, 15.665], [6.334, 2.696, 15.976], [6.166, 5.986, 15.68], [5.095, 9.46, 17.671], [1.281, 7.804, 21.326], [1.183, 2.711, 14.862], [1.285, 6.262, 16.708], [7.929, 3.016, 15.16], [7.599, 7.935, 17.502], [4.134, 5.514, 11.201], [3.903, 6.694, 14.7], [7.726, 0.784, 19.453], [7.661, 7.813, 14.882], [5.624, 7.677, 14.586], [5.636, 9.299, 15.678], [7.702, 0.071, 14.327], [8.769, 2.391, 19.207], [7.366, 4.814, 17.569], [9.316, 1.978, 15.927], [5.507, 5.808, 17.454], [9.795, 9.881, 16.086], [8.946, 0.816, 12.052], [1.942, 7.845, 17.474], [7.175, 0.376, 17.602], [2.814, 6.764, 12.302], [3.039, 8.489, 11.074], [0.133, 9.016, 17.637], [8.614, 4.694, 15.031], [5.516, 8.003, 12.895], [4.692, 7.476, 17.451], [8.177, 6.29, 16.191], [1.749, 4.662, 17.431], [5.108, 2.43, 17.524], [9.162, 0.733, 20.961], [10.149, 6.315, 11.578]]}, "structure_after_r2SCAN": {"cell_angstrom": [10.5, 10.5, 30.0], "elements": "Si O Si O O Si Si O Si O O O O Si O Si O O O O Si O Si O O Si Si Si O O O O Si O O Si O O O Si O O O Si O Si O O O O O O O Si Si O O O O O O O Si Si Si O Si O O Si O O O Hf O O O Hf Hf O Hf O O O O O O O O O O Hf O O O Hf O O O Hf O O O O O Hf O O O Hf O Hf O Hf Hf O Hf O O O O O Hf Hf O Hf Hf O O O Hf O Hf Hf O O Hf O O O Hf O Hf Hf O Nb O O Sc O O Nb Nb O Sc O Nb O Nb O O O O O Nb O O O O O Sc Sc O O O Sc O Sc O O", "tags": "000011000110111111111010000111101010110101001101010011001110000000001100122111212212122122211111112122112221221221221211122211112212211221222111111111111111111111111111111111111111", "positions_angstrom": [[4.75, 7.036, 8.374], [2.42, 5.132, 5.628], [0.911, 1.338, 5.892], [9.968, 1.146, 5.124], [9.1, 8.857, 11.25], [7.334, 5.698, 8.991], [4.015, 5.354, 6.005], [6.361, 6.863, 8.584], [9.177, 10.267, 5.556], [9.995, 7.761, 9.204], [6.378, 0.356, 11.924], [8.077, 5.046, 7.726], [1.302, 6.253, 14.72], [6.003, 1.289, 10.662], [6.462, 4.551, 9.71], [1.854, 0.363, 12.596], [2.853, 4.457, 10.16], [3.151, 9.985, 12.334], [4.791, 0.906, 9.584], [1.938, 8.711, 9.484], [1.627, 4.708, 9.146], [4.184, 5.686, 7.614], [1.535, 3.266, 13.292], [8.884, 2.545, 7.838], [4.571, 6.675, 5.217], [6.017, 2.934, 5.98], [1.333, 4.062, 6.221], [7.585, 0.903, 12.872], [1.153, 0.105, 14.083], [5.845, 5.126, 12.149], [2.099, 1.974, 12.487], [9.097, 10.41, 7.196], [9.967, 4.664, 11.349], [2.568, 8.235, 5.236], [2.685, 4.441, 13.412], [8.727, 3.839, 6.865], [0.783, 10.305, 11.523], [7.111, 1.22, 9.448], [7.56, 3.459, 5.776], [9.338, 7.379, 10.607], [10.188, 4.301, 6.228], [7.556, 2.491, 13.312], [1.618, 2.688, 5.386], [0.97, 7.788, 8.589], [1.524, 6.261, 8.694], [9.754, 10.35, 11.025], [4.386, 8.223, 7.313], [0.25, 3.915, 12.563], [6.209, 0.022, 7.232], [9.767, 0.572, 9.586], [0.701, 8.116, 7.054], [10.209, 9.089, 5.036], [0.203, 4.319, 9.927], [2.577, 6.068, 13.706], [6.171, 10.5, 5.602], [0.667, 1.459, 7.492], [8.096, 6.467, 10.184], [5.947, 2.746, 11.308], [4.2, 7.145, 9.904], [5.818, 1.536, 5.141], [7.659, 10.104, 5.026], [1.819, 3.884, 7.743], [4.148, 8.184, 5.69], [5.887, 1.155, 8.342], [1.2, 8.951, 5.75], [4.926, 4.071, 5.588], [9.696, 1.158, 8.082], [5.078, 9.391, 5.101], [8.415, 4.143, 11.412], [6.774, 4.156, 11.27], [1.77, 10.483, 5.762], [5.759, 2.565, 7.551], [1.178, 0.48, 17.052], [3.832, 2.452, 24.313], [-0.168, 9.456, 22.725], [6.221, 7.67, 21.059], [0.962, 9.453, 19.143], [4.752, 9.43, 20.674], [6.498, 7.702, 23.21], [3.304, 5.938, 19.167], [3.835, 5.951, 24.312], [2.689, 0.703, 24.735], [0.775, 6.128, 19.064], [5.131, 7.701, 24.683], [8.538, 5.987, 19.191], [-0.166, 5.954, 22.724], [5.083, 9.455, 22.726], [6.094, 9.401, 19.187], [-0.12, 4.202, 24.68], [7.608, 2.452, 22.921], [7.611, 5.953, 22.92], [2.131, 4.201, 19.282], [8.959, 7.807, 20.808], [3.881, 0.662, 17.373], [0.981, 2.366, 19.111], [4.728, 5.925, 20.675], [6.272, 0.752, 20.925], [0.897, 0.691, 21.109], [7.939, 4.203, 24.732], [10.011, 5.971, 20.615], [5.08, 2.454, 22.726], [2.691, 7.703, 24.734], [4.266, 4.335, 17.07], [3.673, 7.702, 20.954], [-0.171, 2.451, 22.722], [9.084, 2.451, 24.309], [2.688, 4.203, 24.737], [3.467, 9.29, 18.999], [5.13, 4.201, 24.682], [9.087, 9.452, 24.313], [6.064, 2.418, 18.963], [9.084, 5.951, 24.31], [-0.118, 0.704, 24.682], [7.496, 4.215, 19.29], [1.247, 4.203, 23.209], [2.361, 9.453, 22.922], [7.585, 9.496, 15.81], [5.083, 5.952, 22.725], [6.227, 4.186, 20.983], [8.805, 9.488, 18.859], [0.97, 4.243, 20.991], [7.941, 0.704, 24.737], [3.834, 9.453, 24.311], [6.497, 0.703, 23.211], [3.45, 2.617, 18.91], [10.113, 9.519, 20.656], [7.486, 7.734, 19.354], [6.008, 5.983, 19.091], [2.358, 2.453, 22.924], [2.362, 5.952, 22.923], [2.43, 0.752, 18.867], [5.131, 0.704, 24.684], [1.247, 0.702, 23.208], [2.233, 7.665, 19.463], [3.654, 4.16, 20.866], [7.609, 9.453, 22.929], [1.249, 7.702, 23.208], [3.685, 0.725, 20.604], [7.94, 7.7, 24.736], [-0.118, 7.704, 24.681], [6.497, 4.202, 23.208], [8.993, 4.117, 20.712], [4.77, 2.481, 20.602], [10.115, 2.365, 20.566], [9.858, 6.975, 16.708], [0.345, 1.037, 15.507], [6.168, 2.66, 15.777], [6.061, 5.945, 15.373], [4.914, 9.391, 17.415], [0.983, 7.715, 21.095], [1.107, 2.664, 14.766], [1.059, 6.198, 16.617], [7.818, 3.043, 15.079], [7.3, 7.85, 17.266], [4.111, 5.5, 11.177], [3.799, 6.681, 14.556], [7.455, 0.736, 19.23], [7.528, 7.833, 14.619], [5.498, 7.654, 14.319], [5.474, 9.258, 15.43], [7.572, 0.19, 14.282], [8.538, 2.331, 18.964], [7.212, 4.753, 17.298], [9.208, 2.002, 15.827], [5.365, 5.774, 17.142], [9.626, 9.868, 15.892], [8.974, 0.797, 12.077], [1.774, 7.796, 17.282], [6.96, 0.314, 17.388], [2.675, 6.727, 12.21], [3.061, 8.477, 11.061], [-0.019, 8.995, 17.421], [8.584, 4.687, 14.886], [5.256, 7.978, 12.63], [4.513, 7.409, 17.214], [8.038, 6.296, 15.924], [1.508, 4.548, 17.257], [4.884, 2.398, 17.244], [8.857, 0.652, 20.706], [10.116, 6.304, 11.579]]}, "run_times": ["melt and quench of 2 cells with the learned potential PET-MAD, 64 runs (180 atoms): 2,268 to 5,567 s each on 4 vCPUs (AMD EPYC, Intel Xeon).", "r²SCAN relaxation, 128 runs (180 atoms): 93 to 1,139 s each on 16 vCPUs (AMD EPYC, Intel Xeon).", "HSE06 single point, 4 runs (180 atoms): 490 to 1,133 s each on 16 vCPUs (AMD EPYC, Intel Xeon)."]}